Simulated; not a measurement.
{"formula": "AlV3O9", "space_group": "C2/c", "property": "point defect", "of": {"defect": "Si on Al's site"}, "method": {"name": "HSE06 supercell at one k-point, with the atoms held where r²SCAN left them after a search in PBEsol, and corrected for its size", "program": "VASP 6.6.1, with our DFT code for the band gap and the permittivities, and pydefect 0.10.1 for the correction"}, "notes": ["Charges from +1 to −1 were calculated, in a supercell of 78 atoms whose images lie 9.8 Å apart. There, at one mean-value k-point, away from Γ, VASP relaxed ten defect structures with PBEsol, and then, with r²SCAN, the best at each charge that the defect held. A relaxation stops, often at its first step in the second functional, once it is predicted to gain under 4 meV more in the first or 8 meV in the second, and that gain is counted. One that runs out of steps may have up to 50 meV left. The size correction (after Kumagai and Oba) uses a static permittivity of 8.2 to 9.3 by axis.", "Only the nearest neighbours are listed, so longer bonds may be left out.", "In such a compound of V, HSE06's gap may be too wide as well as too narrow, and the levels' depths err with it.", "The remaining notes are on the crystal's structure and ground state.", "In our tests on thirteen oxides of pentavalent V, the gap in r²SCAN was from 13% narrower than the measured one to 30% wider, and more often wider."], "caution": "Some of these results are doubtful; see the notes after them.", "structure": {"cell": {"a": 13.834, "b": 6.854, "c": 9.838, "beta": 125.85}, "sites": [["Al", "4c", 0.25, 0.25, 0], ["V", "4e", 0, 0.4858, 0.25], ["V", "8f", 0.1248, 0.1031, 0.1823], ["O", "4a", 0, 0, 0], ["O", "8f", 0.0734, 0.3337, 0.1939], ["O", "8f", 0.1033, 0.3762, 0.9076], ["O", "8f", 0.1693, 0.0355, 0.8476], ["O", "8f", 0.2333, 0.1294, 0.1586]], "relaxed_in": "r²SCAN", "starting_structure": "a calculated one from the Alexandria database"}, "values": {"host_band_gap_eV": 3.9, "stable_charges": [1, 0], "further_charges_may_be_stable": true, "transition_levels": [{"charges": "+1/0", "above_valence_band_eV": 3.16, "below_conduction_band_eV": 0.74}]}, "ground_state": {"method": "r²SCAN", "program": "our DFT code", "energy_above_hull_meV_per_atom": 7, "magnetic_order": "none"}, "notes_on_the_results": {"notes": ["VASP then ran HSE06 on two of the defect's structures and on the perfect cell, with the atoms held. Those are the states that were stable in r²SCAN or might become so, and the hybrid hasn't tested any other charge. The valence-band top is the perfect cell's highest level, moved by r²SCAN's step from its k-point to the true top, and the gap of 3.9 eV is HSE06's by our DFT code.", "As the Fermi level rises through the gap, the defect's charge goes from +1 to 0. (+1/0) lies 3.16 eV above the valence-band top and 0.74 eV below the conduction-band bottom. No negative state was found to be stable in the gap (but no starting structure put a second electron into the first one's distortion).", "Counting from the valence-band top, the study from r²SCAN's energies, in the same gap, has (+1/0) at 3.04 eV. That study's energy at a charge of 0 isn't plain r²SCAN's, whose self-interaction tends to spread a carrier. The trapped electron's energy is taken from its orbital, as calculated in the same structure without that carrier.", "At a charge of +1, it has 6 O at 1.77 to 1.80 Å, where Al had 6 O at 1.88 to 1.92 Å. At a charge of 0, with one unpaired electron and 68% of the atoms' spin on two V, it has 6 O at 1.75 to 1.81 Å, where Al had 6 O at 1.88 to 1.92 Å.", "At a charge of 0, HSE06 leaves a force of 1.0 eV/Å, net of any in the perfect cell, on an atom, so that state might gain up to some tenths of an eV by relaxing. With self-interaction taken out, the study in r²SCAN traps an electron 0.85 eV from the conduction-band bottom, at a charge of 0. Methods can differ by half an eV or more on such a carrier, even on one structure.", "At a charge of −1 the extra electrons spread widely from each of the search's usual starting structures that settled in PBEsol, whose conduction band lies too low. So four distorted starting structures were relaxed again at a k-point where that band lies 0.11 eV higher. None gave a settled structure with those electrons localised in the gap. A DX centre isn't ruled out."], "on_the_method": {"known_error": "Twenty donors' levels were 0.13 eV from measured ones on average, but the eight deeper than 0.1 eV were 0.3 off and the worst 1.2."}}, "run_times": {"this_property": ["Our DFT code, r²SCAN single point (26 atoms, 30 k-points): 6 s on 4 vCPUs (AMD EPYC 9R45).", "Our DFT code, HSE06 single point with band energies (26 atoms, 30 k-points, bands at 2 k-points): 2.6 min on 16 vCPUs (AMD EPYC).", "Our DFT code, r²SCAN single point with band energies (26 atoms, 60 k-points, bands at 4 k-points): 9 s on 16 vCPUs (AMD EPYC).", "Our DFT code, r²SCAN DFPT Γ-point phonons, permittivity and Born charges with their ground state (26 atoms, 45 k-points, further k-points of its own for the field's response): 61 s on 16 vCPUs (AMD EPYC).", "pydefect, finite-size charge corrections, 18 runs: 2 to 4 s each on 4 vCPUs (AMD EPYC), summing to 47 s.", "Its runs, timed or not, include those on the perfect crystal, and the semilocal search for the defect's structures."]}}